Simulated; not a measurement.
{"formula": "Nd2WO6", "space_group": "P2_12_12_1", "property": "lattice thermal conductivity", "of": {"temperature_K": 600}, "method": {"name": "the phonons' Boltzmann equation with three-phonon, four-phonon and isotope scattering, and wave-like tunnelling between branches, on forces from r²SCAN", "program": "Our DFT code, phono3py 4.13 and FourPhonon 1.3, with our own scripts for the force constants", "known_error": "In our test of r²SCAN near 300 K on 7 crystals with such strongly damped phonons, it was typically a factor of 1.4 from the measured value, and mostly too low."}, "notes": ["The crystal is taken as perfectly ordered, and any mixing of its elements on one kind of site, as in a solid solution, would usually lower the conductivity, and greatly if their masses differ widely.", "The conductivity is a mean over directions, for the perfect lattice as it is at 0 K, whether or not that survives to this temperature.", "The force constants were fitted to the forces in 70 randomly displaced supercells, with Born charges found by perturbation theory in our DFT code with r²SCAN.", "The strongest bonds set the cubic forces' share, which says little of a loosely held atom.", "The carriers' medians are weighted by the heat that each mode carries, and that of the free path needn't be the product of the other two. These medians follow whichever modes still carry the heat, so more scattering can raise them.", "Branches are counted from the lowest at each wavevector.", "The phonons' mesh has 175 wavevectors, and a listed mode's share of the heat is that of all its equivalent wavevectors together. The modes nearest Γ also stand for the longer waves that the mesh misses, so their shares, and those of the lowest frequencies, depend on the mesh.", "Tunnelling between branches is in the conductivity, and is left out of the shares of the heat and of the medians.", "The 4f levels of Nd, which scatter phonons and hold heat in a real crystal, are left out.", "An element's sites are numbered in the order in which the structure lists them.", "Wavevectors q are in the reciprocal axes of the conventional cell.", "Our tests of these vibrations against measurement had no crystal with a partly filled 4f shell in the core.", "The values leave out spin–orbit coupling.", "The remaining notes are on the crystal's structure and ground state.", "Nd is calculated as trivalent, with its 4f electrons held in the core, so their moment and levels are left out. Its PAW file is pslibrary's, regenerated with an added f projector that was set by agreement with VASP.", "The gap in r²SCAN is usually too narrow, but the 4f levels that are left out, above all Pr's and Tb's, can really lie inside a wide gap, and make the real one narrower still.", "The ground state's values with spin–orbit coupling are our DFT code's without it, plus the changes that VASP finds in r²SCAN, since our DFT code can't add it with our PAW files that hold 4f electrons in the core."], "caution": "Some of these results are doubtful; see the notes after them.", "values": {"conductivity_W_per_m_K": 1.8, "conductivity_by_axis_W_per_m_K": {"a": 1.8, "b": 1.8, "c": 1.8}, "isotopically_pure_conductivity_W_per_m_K": 1.8, "conductivity_in_100_nm_grains_W_per_m_K": 1.5, "conductivity_by_axis_within_one_100_nm_grain_W_per_m_K": {"a": 1.5, "b": 1.5, "c": 1.5}, "frequency_below_which_heat_is_carried_in_100_nm_grains_cm-1": {"50%": 47, "90%": 138}, "percent_of_heat_by_the_lowest_three_branches_in_100_nm_grains": 68, "lattice_thermal_diffusivity_mm2_per_s": 0.66, "isochoric_heat_capacity_MJ_per_m3_K": 2.71, "heat_carriers": {"median_free_path_nm": 25, "median_speed_km_per_s": 2.4, "median_lifetime_ps": 7.7, "percent_of_heat_capacity_that_carries_half_the_heat": 0.35}, "frequency_below_which_heat_is_carried_cm-1": {"50%": 41, "90%": 109}, "percent_of_heat_by_frequency_cm-1": {"0 to 25": 12, "25 to 50": 55, "50 to 75": 16, "75 to 100": 6, "100 to 125": 3, "125 to 150": 2, "150 to 175": 1, "175 to 200": 1, "200 to 225": 0, "225 to 250": 0, "over 250": 5}, "percent_of_heat_by_branch": {"1": 27, "2": 25, "3": 22, "4": 3, "5": 3, "6": 2, "7 to 108": 17}, "modes_that_carry_the_most_heat": [{"branch": 3, "at": "q = (0, 1/5, 0)", "equivalent_wavevectors": 2, "frequency_cm-1": 37, "speed_km_per_s": 5.0, "lifetime_ps": 14, "percent_of_heat": 4.7}, {"branch": 3, "at": "q = (0, 0, 1/5)", "equivalent_wavevectors": 2, "frequency_cm-1": 33, "speed_km_per_s": 4.9, "lifetime_ps": 16, "percent_of_heat": 4.4}, {"branch": 3, "at": "q = (0, 1/5, 1/5)", "equivalent_wavevectors": 4, "frequency_cm-1": 48, "speed_km_per_s": 4.6, "lifetime_ps": 7.8, "percent_of_heat": 3.7}, {"branch": 3, "at": "q = (1/7, 0, 0)", "equivalent_wavevectors": 2, "frequency_cm-1": 47, "speed_km_per_s": 4.9, "lifetime_ps": 8.6, "percent_of_heat": 3.6}, {"branch": 1, "at": "q = (0, 0, 1/5)", "equivalent_wavevectors": 2, "frequency_cm-1": 16, "speed_km_per_s": 2.8, "lifetime_ps": 36, "percent_of_heat": 3.2}, {"branch": 1, "at": "q = (1/7, 1/5, 1/5)", "equivalent_wavevectors": 8, "frequency_cm-1": 32, "speed_km_per_s": 2.2, "lifetime_ps": 15, "percent_of_heat": 3.1}, {"branch": 2, "at": "q = (1/7, 1/5, 1/5)", "equivalent_wavevectors": 8, "frequency_cm-1": 36, "speed_km_per_s": 2.6, "lifetime_ps": 10, "percent_of_heat": 3.1}, {"branch": 2, "at": "q = (1/7, 1/5, 0)", "equivalent_wavevectors": 4, "frequency_cm-1": 32, "speed_km_per_s": 2.7, "lifetime_ps": 16, "percent_of_heat": 3.0}], "heat_capacity_weighted_anharmonic_linewidth_percent_of_frequency": 5.2, "cubic_forces_at_classical_thermal_displacements_percent_of_harmonic": 21, "four_phonon_percent_of_heat_carrying_phonons_scattering": 8, "tunnelling_percent_of_conductivity": 33}, "structure": {"cell": {"a": 5.394, "b": 9.315, "c": 10.202}, "sites": [["Nd", "4a", 0.0253, 0.104, 0.4626], ["Nd", "4a", 0.0301, 0.2191, 0.8693], ["W", "4a", 0.0423, 0.4957, 0.3513], ["O", "4a", 0.066, 0.8505, 0.0244], ["O", "4a", 0.1708, 0.9504, 0.2848], ["O", "4a", 0.1842, 0.636, 0.241], ["O", "4a", 0.1939, 0.6355, 0.8219], ["O", "4a", 0.2195, 0.1098, 0.0642], ["O", "4a", 0.2476, 0.4102, 0.9897]], "relaxed_in": "r²SCAN", "starting_structure": "a calculated one from the Materials Project"}, "ground_state": {"method": "r²SCAN", "program": "our DFT code", "energy_above_hull_meV_per_atom": 0, "magnetic_order_without_4f_moments": "none"}, "notes_on_the_results": {"notes": ["The conductivity would be 6% higher without four-phonon scattering, and unchanged in the relaxation-time approximation.", "Our own correction for the longest sound waves, which phono3py's mesh samples poorly, gives 13% of the conductivity.", "The grains' walls are taken to scatter every phonon. The conductivity in grains includes 0.58 W/(m K) of tunnelling, which was calculated again with the walls' scattering added to the modes' widths. The values by axis within one grain include tunnelling.", "Tunnelling isn't calculated again for the mean values without four-phonon scattering and with one isotope of each element, but is held at 0.58 W/(m K).", "By the fitted force constants, the lowest optical mode at Γ is 62 cm⁻¹, moving the atoms mostly along c, with 45% of its kinetic energy on Nd (33% on Nd1 and 12% on Nd2), 39% on W and 16% on O; and the lowest mode of the waves that double the cell, at q = (0, 0, 1/2), is 41 cm⁻¹, with 54% of its kinetic energy on Nd (28% on Nd1 and 26% on Nd2), 32% on W and 14% on O. A mode can be low because its atoms are heavy, so these shares needn't show which atom is held most loosely.", "At 600 K its phonons are strongly damped. Heat then also shifts their frequencies, which is left out, and can change the value by a third or more.", "A separate calculation of its harmonic spectrum, by frozen waves, found no imaginary mode at its own wavevectors."]}, "run_times": {"this_property": ["Drawing of randomly displaced supercells: 4 s on 4 vCPUs (AMD EPYC).", "Our DFT code, r²SCAN single point, 74 runs: from 11 s (180 atoms, 1 k-point) to 1.9 min (180 atoms, 4 k-points) on 16 vCPUs, summing to 50 min.", "Our DFT code, r²SCAN DFPT permittivity and Born charges with their ground state (36 atoms, 24 k-points, 96-point k-mesh for the field's response in a reduced basis): 11 min on 16 vCPUs (Intel Xeon).", "phono3py and FourPhonon, phonon Boltzmann transport with three-phonon scattering and randomly sampled four-phonon processes, after a fit of force constants to given forces (36 atoms, 175 three-phonon q-points): 13 min on 16 vCPUs (AMD EPYC).", "Together these used 20 vCPU-hours."]}}